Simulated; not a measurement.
{"formula": "RhIrIn2", "space_group": "Pmmm", "property": "orbital make-up of the electronic states", "method": {"name": "r²SCAN, with Löwdin's projections of the states", "program": "our DFT code", "known_error": "In our tests on 61 crystals, our DFT code and VASP agreed within 0.05 eV on a centre and 1 point on a share nine times in ten, but another choice of orbitals often changes a share by 10 to 60% of itself, and typically moves a centre by 0.1 eV, or by 0.3 for an early metal's d and 0.7 for a metal's p."}, "notes": ["Our DFT code projects the states on free atoms' orbitals, made orthogonal by Löwdin's method, and our own script averages over energy, so counts and shares are approximate.", "A shell's centre is the mean energy of the middle 80% of its filled states, over all its element's atoms, and its marks are the means around their 10% and 90% points. Its count includes its share of the bonds, so a formally empty shell has one too.", "Energies are from the Fermi level, and states are counted down to −12 eV, or −17 for In 5s and In 5p. A shell may have gaps between its marks, so its centre is a mean and needn't be a level. Weight in a distant band can pull a mark far out, and the centre too.", "Densities of states are of both spins, and are converged to about 5%, except beside narrow peaks and in dips. Those at the Fermi level are averaged over about 0.1 eV, so beside a steep edge they take in its tail.", "The rest of the states lies in shells that aren't named, such as most elements' outer s, or in no orbital, as between the atoms. Most metals' empty p shells aren't projected on, so their neighbours' counts and shares take in part of that weight.", "These states are calculated without spin–orbit coupling, which would split In 5p and Ir 5d."], "structure": {"cell": {"a": 3.105, "b": 3.441, "c": 6.216}, "sites": [["Rh", "1a", 0, 0, 0], ["Ir", "1c", 0, 0, 0.5], ["In", "2t", 0.5, 0.5, 0.2484]], "relaxed_in": "r²SCAN", "starting_structure": "a calculated one from the Alexandria database"}, "values": {"filled_shells": {"Rh 4d": {"electrons_per_atom": 8.5, "centre_eV": -2.38, "lower_mark_eV": -4.4, "upper_mark_eV": -1.1}, "Ir 5d": {"electrons_per_atom": 8.2, "centre_eV": -2.59, "lower_mark_eV": -4.9, "upper_mark_eV": -1.1}, "In 5s": {"electrons_per_atom": 0.9, "centre_eV": -7.05, "lower_mark_eV": -9.6, "upper_mark_eV": -4.3}, "In 5p": {"electrons_per_atom": 2.0, "centre_eV": -4.39, "lower_mark_eV": -8.2, "upper_mark_eV": -1.5}}, "states_at_the_fermi_level_per_eV_per_atom": 0.29, "mean_states_per_eV_per_atom_in_ranges_from_the_fermi_level": {"−1.5 to 0 eV": 0.75, "−0.3 to 0 eV": 0.34, "0 to 0.3 eV": 0.27, "0 to 1.5 eV": 0.4}, "shares_at_the_fermi_level_percent": {"Ir 5d": 36, "Rh 4d": 31, "In 5p": 21, "In 5s": 3, "the rest": 9}, "states_at_the_fermi_level_per_eV_per_atom_of_its_element": {"Rh 4d": 0.36, "Ir 5d": 0.42, "In 5s": 0.019, "In 5p": 0.12}}, "ground_state": {"method": "r²SCAN", "program": "our DFT code", "energy_above_hull_meV_per_atom": 47, "magnetic_order": "none"}, "notes_on_the_results": {"notes": ["Within 1.5 eV of the Fermi level the density of states, per eV and atom and averaged over about 0.1 eV, is highest (1.99) at −1.40 eV. It stays above half of that from −2.83 to −1.12 eV, which reaches beyond those 1.5 eV. Within 1.5 eV of the Fermi level it is lowest (0.27) at +0.15 eV."]}, "run_times": {"this_property": ["Our DFT code, r²SCAN single point with density of states (4 atoms, 660 k-points, 4,389-point k-mesh for the density of states): 52 s on 4 vCPUs (Intel Xeon)."]}}